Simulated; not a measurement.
{"material": "amorphous SiZrO₄ on monolayer WSe₂", "family": "amorphous insulators on monolayer channels", "design": {"channel": "WSe2", "host": "Si", "guest": "Zr", "share": 0.5, "nitrogen": 0}, "what": "one cell of amorphous SiZrO₄", "formula": "Zr18O72Si18", "method": "Quenched from the melt with the learned potential PET-MAD, which also gave the vibrations, and relaxed with its cell in r²SCAN (our DFT code). The gap with vibrations is from one snapshot, so its difference from the gap at rest is noisy. A gap is at Γ. It passes over one filled level for every 20 anions, and up to as many empty ones that are spread over fewer than ten atoms. The optical permittivity is from r²SCAN in VASP.", "check_against_measurements": {"summary": "This method failed its check, against 20 barriers for holes by photoemission on MoS₂ and WS₂ of one or more layers. A change of insulator was 1.31 eV off (root mean square), where 0.5 was allowed and predicting no change gives 1.28. The values were 1.0 eV off, and the worst, one each of TiO₂ and ZnO, 2.5 eV. Three changes of channel on silica were 0.95 eV off, against 0.57. Six conduction edges by internal photoemission were from 0.4 eV too low to 1.4 eV too high. These figures are from before hydrogen was tethered to the anions in the melt. The channel's gap, which the barrier for electrons subtracts, is unchecked, as are the density, the permittivity and the bonds.", "properties": {}}, "caveats": ["By our own rule, a cell is partly crystallised if its cations' strongest Bragg peak is over half a perfect crystal's. Glassy ones have 0.15 to 0.4 of it, and some lie between.", "The hybrid's gaps of these glasses can miss those of real films by about 2 eV either way. Silica's is 9.9 eV against a measured 8.9 (Afanas'ev and Stesmans, 2000)."], "quench_ps": 13.8, "partly_crystallised": false, "density_g_cm3": 3.313, "optical_permittivity_zz": 2.916, "gap_ev": {"r2scan": 4.666, "hse06": 5.785, "dielectric_dependent_pbe0": 7.476, "dielectric_dependent_pbe0_with_vibrations": 7.148}, "cations": {"Si": {"anions_around": 4.0, "median_bond_angstrom": 1.624}, "Zr": {"anions_around": 5.833, "median_bond_angstrom": 2.101}}, "largest_force_left_ev_angstrom": 0.033, "structure_from_learned_potential": {"lattice_angstrom": [[11.882, 0.0, 0.0], [0.0, 11.882, 0.0], [0.0, 0.0, 11.882]], "sites_fractional": [["O", 0.0223, 0.146, 0.8295], ["Si", 0.86, 0.1458, 0.5377], ["O", 0.0118, 0.4676, 0.8748], ["O", 0.2195, 0.9614, 0.813], ["Zr", 0.2977, 0.1696, 0.1432], ["Si", 0.8171, 0.5429, 0.3618], ["O", 0.638, 0.0878, 0.0781], ["O", 0.3209, 0.053, 0.2546], ["Si", 0.5485, 0.037, 0.7635], ["O", 0.5194, 0.8661, 0.3688], ["O", 0.8262, 0.0176, 0.2964], ["O", 0.2861, 0.7336, 0.9953], ["Zr", 0.1452, 0.0717, 0.9092], ["O", 0.0114, 0.3358, 0.0642], ["O", 0.7392, 0.1073, 0.4903], ["O", 0.9969, 0.7841, 0.1811], ["Si", 0.005, 0.7841, 0.5734], ["Si", 0.6692, 0.3904, 0.2304], ["O", 0.0508, 0.9263, 0.9654], ["O", 0.5865, 0.4021, 0.8051], ["O", 0.044, 0.4384, 0.254], ["O", 0.2432, 0.9237, 0.5581], ["O", 0.0234, 0.9902, 0.2712], ["O", 0.4257, 0.5102, 0.6833], ["O", 0.5162, 0.0452, 0.898], ["Si", 0.8923, 0.1202, 0.7881], ["Zr", 0.8833, 0.6218, 0.7624], ["O", 0.566, 0.0668, 0.2858], ["O", 0.1572, 0.5087, 0.7086], ["O", 0.5918, 0.4106, 0.3393], ["O", 0.4855, 0.6224, 0.4065], ["O", 0.4447, 0.9712, 0.7032], ["O", 0.6595, 0.8892, 0.965], ["Zr", 0.287, 0.5799, 0.624], ["Zr", 0.501, 0.3092, 0.6865], ["Zr", 0.4147, 0.9139, 0.2477], ["O", 0.8726, 0.4763, 0.4669], ["O", 0.3775, 0.5014, 0.1998], ["O", 0.7272, 0.5663, 0.81], ["O", 0.9528, 0.8444, 0.4633], ["Zr", 0.5647, 0.4827, 0.4842], ["O", 0.0198, 0.8689, 0.6788], ["Si", 0.6741, 0.8456, 0.8341], ["O", 0.6889, 0.4067, 0.5895], ["O", 0.2227, 0.5459, 0.9147], ["O", 0.6569, 0.9553, 0.7553], ["O", 0.7339, 0.8221, 0.332], ["O", 0.9615, 0.5548, 0.0661], ["Zr", 0.5652, 0.5946, 0.7609], ["Si", 0.9426, 0.0955, 0.3117], ["O", 0.4799, 0.9387, 0.0953], ["Zr", 0.615, 0.7456, 0.4552], ["Zr", 0.314, 0.8781, 0.7064], ["Si", 0.309, 0.2864, 0.8879], ["O", 0.7974, 0.7873, 0.8089], ["O", 0.8716, 0.4502, 0.6944], ["Zr", 0.8963, 0.8432, 0.3117], ["Zr", 0.3425, 0.6119, 0.3261], ["O", 0.1836, 0.2769, 0.1979], ["Si", 0.2818, 0.7385, 0.1289], ["O", 0.9234, 0.6819, 0.6132], ["O", 0.2861, 0.1678, 0.953], ["Zr", 0.6732, 0.985, 0.3955], ["Zr", 0.4592, 0.4716, 0.0644], ["O", 0.8609, 0.0064, 0.8544], ["O", 0.7887, 0.4552, 0.2586], ["O", 0.8688, 0.2796, 0.5556], ["Zr", 0.0297, 0.5997, 0.2047], ["Si", 0.5847, 0.1587, 0.1838], ["O", 0.5763, 0.7535, 0.8094], ["O", 0.1853, 0.3395, 0.8637], ["Si", 0.8256, 0.4047, 0.5717], ["O", 0.8101, 0.2274, 0.8061], ["O", 0.2436, 0.8666, 0.1553], ["O", 0.4419, 0.5871, 0.9289], ["Zr", 0.7546, 0.3842, 0.816], ["Si", 0.3179, 0.6426, 0.9003], ["O", 0.1973, 0.6479, 0.19], ["Si", 0.245, 0.8034, 0.4957], ["Si", 0.5742, 0.9881, 0.0092], ["Si", 0.0525, 0.3141, 0.1953], ["O", 0.3632, 0.2692, 0.7667], ["O", 0.3387, 0.741, 0.5782], ["O", 0.1284, 0.7343, 0.5322], ["O", 0.9564, 0.1179, 0.4439], ["Si", 0.9509, 0.4377, 0.9969], ["O", 0.2715, 0.5439, 0.4623], ["O", 0.9046, 0.6406, 0.318], ["Zr", 0.9546, 0.8667, 0.8318], ["O", 0.7051, 0.6006, 0.4098], ["O", 0.4012, 0.7319, 0.1931], ["O", 0.3794, 0.3562, 0.9793], ["O", 0.8951, 0.0886, 0.6549], ["Si", 0.1439, 0.466, 0.836], ["O", 0.9897, 0.7016, 0.8547], ["O", 0.5973, 0.633, 0.5997], ["O", 0.3126, 0.7048, 0.7797], ["O", 0.9721, 0.2105, 0.2434], ["O", 0.2819, 0.7858, 0.3679], ["O", 0.6124, 0.4431, 0.1173], ["O", 0.4636, 0.2153, 0.1525], ["Zr", 0.091, 0.9256, 0.1301], ["O", 0.6634, 0.8814, 0.5296], ["O", 0.4724, 0.3525, 0.5316], ["O", 0.1533, 0.0758, 0.0833], ["O", 0.8228, 0.4119, 0.964], ["O", 0.6793, 0.2548, 0.2134], ["O", 0.5686, 0.1577, 0.706]]}, "structure_after_r2scan": {"lattice_angstrom": [[12.154, -0.052, 0.193], [-0.052, 11.581, 0.171], [0.193, 0.171, 11.754]], "sites_fractional": [["O", 0.0135, 0.1313, 0.813], ["Si", 0.8473, 0.1451, 0.541], ["O", 0.0229, 0.4568, 0.8719], ["O", 0.2038, 0.9505, 0.8084], ["Zr", 0.294, 0.1824, 0.1277], ["Si", 0.8139, 0.5497, 0.3637], ["O", 0.6323, 0.1045, 0.0664], ["O", 0.3237, 0.0618, 0.2379], ["Si", 0.5447, 0.0174, 0.7585], ["O", 0.5176, 0.8742, 0.3661], ["O", 0.828, 0.028, 0.2919], ["O", 0.2936, 0.7107, 0.9914], ["Zr", 0.1415, 0.0786, 0.8985], ["O", 0.0238, 0.3398, 0.0693], ["O", 0.7327, 0.1226, 0.4811], ["O", 0.0014, 0.7927, 0.1817], ["Si", 0.9853, 0.8054, 0.5618], ["Si", 0.6746, 0.4025, 0.2278], ["O", 0.0501, 0.9353, 0.9709], ["O", 0.5937, 0.3912, 0.8199], ["O", 0.0461, 0.445, 0.2617], ["O", 0.2545, 0.9294, 0.5571], ["O", 0.0239, 0.9922, 0.2808], ["O", 0.4534, 0.5022, 0.6631], ["O", 0.519, 0.0382, 0.8938], ["Si", 0.8808, 0.113, 0.7916], ["Zr", 0.8815, 0.6279, 0.7616], ["O", 0.5603, 0.0827, 0.2793], ["O", 0.1744, 0.4766, 0.6996], ["O", 0.5937, 0.4213, 0.3363], ["O", 0.4795, 0.6293, 0.4222], ["O", 0.4428, 0.9415, 0.7123], ["O", 0.6681, 0.8939, 0.972], ["Zr", 0.3021, 0.5541, 0.6187], ["Zr", 0.5212, 0.3042, 0.6833], ["Zr", 0.4132, 0.916, 0.2484], ["O", 0.863, 0.4805, 0.4715], ["O", 0.3871, 0.4981, 0.2052], ["O", 0.7285, 0.5653, 0.8157], ["O", 0.9017, 0.8618, 0.472], ["Zr", 0.566, 0.4865, 0.4882], ["O", 0.0117, 0.8805, 0.6714], ["Si", 0.6818, 0.8413, 0.844], ["O", 0.6837, 0.4062, 0.5984], ["O", 0.2296, 0.5205, 0.9047], ["O", 0.6567, 0.9438, 0.7523], ["O", 0.7262, 0.833, 0.324], ["O", 0.984, 0.5643, 0.0635], ["Zr", 0.571, 0.5906, 0.7679], ["Si", 0.9431, 0.0986, 0.3189], ["O", 0.4877, 0.9388, 0.0983], ["Zr", 0.6134, 0.7549, 0.4561], ["Zr", 0.3032, 0.8634, 0.7086], ["Si", 0.3116, 0.2735, 0.8882], ["O", 0.8039, 0.7863, 0.8134], ["O", 0.8654, 0.4509, 0.7019], ["Zr", 0.8873, 0.8475, 0.3096], ["Zr", 0.3483, 0.6125, 0.3265], ["O", 0.1868, 0.281, 0.2055], ["Si", 0.2854, 0.7374, 0.1234], ["O", 0.9292, 0.6841, 0.6089], ["O", 0.3007, 0.1412, 0.9372], ["Zr", 0.669, 0.9998, 0.3862], ["Zr", 0.4634, 0.4345, 0.0778], ["O", 0.8527, 0.9979, 0.8674], ["O", 0.7919, 0.4653, 0.2571], ["O", 0.8637, 0.2796, 0.5664], ["Zr", 0.0349, 0.6096, 0.2084], ["Si", 0.5863, 0.176, 0.1759], ["O", 0.5868, 0.7431, 0.8344], ["O", 0.1823, 0.3048, 0.8598], ["Si", 0.8188, 0.4059, 0.5814], ["O", 0.8075, 0.2252, 0.8199], ["O", 0.2455, 0.8694, 0.1367], ["O", 0.4443, 0.5516, 0.932], ["Zr", 0.7563, 0.385, 0.8402], ["Si", 0.3293, 0.6152, 0.9004], ["O", 0.2021, 0.649, 0.1977], ["Si", 0.2265, 0.8147, 0.4885], ["Si", 0.5785, 0.9918, 0.0081], ["Si", 0.0592, 0.3204, 0.2023], ["O", 0.381, 0.2929, 0.7742], ["O", 0.271, 0.7242, 0.5882], ["O", 0.0957, 0.7857, 0.4798], ["O", 0.9488, 0.1148, 0.4533], ["Si", 0.9647, 0.4434, 0.0005], ["O", 0.2733, 0.5311, 0.4582], ["O", 0.9024, 0.6502, 0.32], ["Zr", 0.9621, 0.8716, 0.8347], ["O", 0.7015, 0.6062, 0.4093], ["O", 0.3996, 0.736, 0.1898], ["O", 0.3423, 0.3369, 0.0035], ["O", 0.8638, 0.0784, 0.6604], ["Si", 0.1501, 0.4403, 0.8306], ["O", 0.9924, 0.7025, 0.8498], ["O", 0.6065, 0.6472, 0.6064], ["O", 0.3415, 0.6806, 0.7767], ["O", 0.976, 0.2181, 0.2527], ["O", 0.2915, 0.7935, 0.3697], ["O", 0.6205, 0.454, 0.1119], ["O", 0.4749, 0.2497, 0.1424], ["Zr", 0.0967, 0.9366, 0.1339], ["O", 0.6522, 0.898, 0.5244], ["O", 0.485, 0.3403, 0.5272], ["O", 0.147, 0.0957, 0.0757], ["O", 0.8369, 0.4218, 0.9785], ["O", 0.6856, 0.2641, 0.2084], ["O", 0.5585, 0.1396, 0.6916]]}, "run_times": ["r²SCAN and HSE06 on the channel in our DFT code, 2 runs (3 to 12 atoms): 24 to 45 s each on 16 vCPUs (AMD EPYC, Intel Xeon).", "melt, quench and vibrations of the glass with PET-MAD, 6 runs (108 atoms): 3,154 to 3,234 s each on 4 vCPUs (AMD EPYC).", "r²SCAN relaxation of the glass in our DFT code, 6 runs (108 atoms): 109 to 678 s each on 16 vCPUs (AMD EPYC, Intel Xeon).", "levels of the glass in our DFT code, once with HSE06 and twice with dielectric-dependent PBE0, 6 runs (108 atoms): 219 to 726 s each on 16 vCPUs (AMD EPYC, Intel Xeon).", "melt and quench of the film with PET-MAD, 16 runs (138 atoms): 2,340 to 4,537 s each on 4 vCPUs (AMD EPYC).", "relaxation of the sheet on the film with PET-MAD and D3, 16 runs (174 atoms): 453 to 1,020 s each on 4 vCPUs (AMD EPYC).", "r²SCAN+rVV10 relaxation of the stack in our DFT code, 15 runs (174 atoms): 90 to 253 s each on 16 vCPUs (AMD EPYC, Intel Xeon).", "r²SCAN+rVV10 relaxation of the stack in our DFT code, with no result as it stopped with an error, 2 runs: 234 to 244 s each on 16 vCPUs (AMD EPYC)."]}